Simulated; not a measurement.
{"step": "CH2NC* + O* → CHNC* + OH*", "face": "Ni(111)", "about": "Part of a network of reactions for the thermal atomic layer deposition of Ni on itself. The slab was cut from the crystal at rev-vdW-DF2's lattice (a = 3.497 Å), and is 6.1 Å thick, with its lowest 50% of atoms held. It's a magnet in rev-vdW-DF2, with up to 0.7 μB on an atom, and the learned potentials that proposed its structures take no spin. In rev-vdW-DF2's tests of this slab with Cl, CO and an adatom, a finer k-mesh than the energies' moved an energy of adsorption by up to 0.01 eV (0.8%), a wider cell (where the site was the same) by 0.007 eV (0.4%), and more held layers by 0.01 eV (0.6%), where the percentages are of those energies' mean size. r²SCAN+rVV10 makes the clean slab a stronger magnet than rev-vdW-DF2 does (0.81 μB an atom against 0.65), and can stand apart on it: counted from CH₄ and H₂, it puts a C atom 0.48 eV higher, against at most 0.13 on the pure metals without spin.", "method": "Plane-wave PAW DFT in our DFT code. rev-vdW-DF2 made the structures and vibrations, from starts that learned potentials proposed, and r²SCAN+rVV10, optB88-vdW and RPBE are single points on those structures. optB88-vdW is close kin to rev-vdW-DF2, so their agreement shows little, and RPBE has no dispersion, so it binds large fragments too weakly. A star marks what is adsorbed. Each fragment is alone in its cell on a clean face, where a film that grows is crowded and rough. Energies are electronic, with no zero-point energy unless they say so. The slab is Ni64, with its lowest 32 atoms held, in a cell of 0.85 nm² by 22.5 Å, with a dipole correction. Its k-mesh is 2×2 shifted for structures and 3×3 shifted for energies, which are extrapolated from a Gaussian smearing of 0.2 eV. Each energy had a search for lower electronic states. rev-vdW-DF2's also tested for a magnet, and the other methods have spin only where it found one. Wavenumbers are with the slab held still, so by the reduced mass the stretch of a bond to one of its atoms is too low, by up to about half where that atom is much the lighter. Reactants and products are each at their lowest found, and apart, from runs that aren't among those timed here. Atoms count as bonded within 1.22 times the sum of their covalent radii plus 0.1 Å, and hollows of different stacking aren't told apart.", "search": "The learned potential PET-MAD began 18 scans and 40 guesses with the bonds half made, and refined the lowest, which it also tried at 24 other places. Another learned potential climbed from 32 copies of the lowest tops. DFT tried 3 of the lowest paths, and a lower one may exist. Moves between sites and conformers are taken to be faster than the step. One calculator jumped between all these structures, which is the likely cause of any warning on its trajectory's energy.", "known_errors": ["Against 15 barriers of small molecules on Ru, Rh, Ir and NiAl, derived from measurements (three are those of functionals that match molecular beams, one of them RPBE), the mean absolute error was 0.41 eV (46% of the mean size) in rev-vdW-DF2, 0.50 (55%) in r²SCAN+rVV10, 0.35 (39%) in optB88-vdW and 0.16 (18%) in RPBE. On average rev-vdW-DF2 put the 7 from the gas 0.56 eV (77%) too low, the 5 splittings on the surface 0.29 eV (31%) too low and the 3 recombinations 0.28 eV (22%) too high. In rev-vdW-DF2, 29 differences between them of over 0.2 eV (0.87 on average) were 58% off, and 86% had the right sign. So rev-vdW-DF2 missed our pass mark (0.2 eV and 25%, with differences under 50% off and 85% right in sign). RPBE met it. Trends between faces are barely tested. No measured case had a halogen, a precursor or a large ligand, or was on Mo or a silicide.", "A random 162 steps were searched again on PET-MAD alone, about three times as hard and from another seed. In rev-vdW-DF2 its top was over 0.1 eV lower (about 14% of a typical barrier) in 24, and that much higher in 11. Only 10 of the lower ones were converged saddles that lead to the products, and those were at most 0.5 eV lower.", "As a test of the program alone, VASP made r²SCAN+rVV10 single points on the same structures for 1099 steps of smaller fragments without spin. Its barriers differed from our DFT code's by a mean 0.004 eV (0.6% of their mean size), and by at most 0.03."], "outcome": "The top is a saddle that was converged on DFT's forces, with a negative curvature along its mode. DFT relaxations from its two sides gave the structures before and after it. Those could stop at 0.05 eV/Å, so either may be a shelf and no true minimum.", "top_above_the_reactants_eV": {"rev-vdW-DF2": 1.49, "r²SCAN+rVV10": 1.25, "optB88-vdW": 1.63, "RPBE": 1.88, "range": "0.63 eV, 40% of their mean size (0.38 eV without RPBE)"}, "reaction_energy_eV": {"rev-vdW-DF2": 0.37, "r²SCAN+rVV10": 0.05, "optB88-vdW": 0.46, "RPBE": 0.8, "range": "0.75 eV, 179% of their mean size (0.41 eV without RPBE)", "signs": "agree"}, "rates": {"about": "By transition-state theory, at kT/h over the highest in free energy of the top and the two sides, with no tunnelling, diffusion or count of equivalent paths. Where two fragments meet, a constant is per site, and is to be multiplied by both coverages. The adsorbate's atoms vibrate harmonically on a rigid slab, with imaginary modes and those under 50 cm⁻¹ raised to that, which understates the entropy of what is loosely bound.", "°C": [200, 300, 400], "forward": {"rev-vdW-DF2_zero_point_change_to_the_top_eV": -0.17, "rev-vdW-DF2_prefactor_over_the_top_at_300_°C_per_s": "8.7e+11", "log10_rate_constant_per_s": {"rev-vdW-DF2": [-2.2, 0.3, 2.1], "r²SCAN+rVV10": [0.4, 2.5, 3.9], "optB88-vdW": [-3.6, -0.8, 1.1], "RPBE": [-6.2, -3.0, -0.8], "range": [6.6, 5.5, 4.7], "range_without_RPBE": [4.0, 3.3, 2.8]}}, "backward": {"rev-vdW-DF2_zero_point_change_to_the_top_eV": -0.12, "rev-vdW-DF2_prefactor_over_the_top_at_300_°C_per_s": "6.6e+12", "log10_rate_constant_per_s": {"rev-vdW-DF2": [2.1, 4.0, 5.3], "r²SCAN+rVV10": [1.2, 3.3, 4.7], "optB88-vdW": [1.7, 3.7, 5.0], "RPBE": [2.6, 4.4, 5.6], "range": [1.4, 1.1, 0.9], "range_without_RPBE": [0.9, 0.7, 0.6]}}}, "in_rev-vdW-DF2": {"apart": {"CH2NC*": "C to 3 Ni", "O*": "O to 3 Ni", "CHNC*": "C to 3 Ni (×2); N to 1 Ni", "OH*": "O to 3 Ni"}, "along_the_path": {"before": {"eV_against_the_top_on_the_structures_mesh": -1.15, "parting_C3–H5_Å": 1.1, "forming_H5–O6_Å": 2.31, "bonded": "C to 3 Ni; N to 1 Ni; C to 1 Ni; O to 3 Ni"}, "top": {"eV_against_the_top_on_the_structures_mesh": 0.0, "parting_C3–H5_Å": 1.46, "forming_H5–O6_Å": 1.25, "bonded": "C to 3 Ni; N to 1 Ni; C to 2 Ni; H to 1 Ni; O to 3 Ni"}, "after": {"eV_against_the_top_on_the_structures_mesh": -0.76, "parting_C3–H5_Å": 2.92, "forming_H5–O6_Å": 0.98, "bonded": "C to 3 Ni (×2); N to 1 Ni; O to 2 Ni"}}, "at_the_top": {"bonds_to_the_slab_Å": {"C1–Ni(s)": [1.83, 1.86, 1.99], "N2–Ni(s)": [2.13], "C3–Ni(s)": [2.04, 2.23], "H5–Ni(s)": [1.8], "O6–Ni(s)": [1.87, 1.89, 2.09]}, "own_bonds_Å": {"C1–N2": 1.3, "N2–C3": 1.39, "C3–H4": 1.1, "H5–O6": 1.25}, "bader_charge_e": -1.32, "bader_charges_e": {"C1": 0.2, "N2": -1.12, "C3": 0.07, "H4": 0.07, "H5": 0.4, "O6": -0.94}, "work_function_eV": {"clean": 5.33, "with_it": 5.29}, "d_band_centre_of_the_bonded_atoms_when_clean_eV": -1.46, "moment_of_the_cell_μB": {"clean": 41.45, "with_it": 40.42}, "largest_move_of_a_slab_atom_Å": 0.13, "wavenumbers_cm-1": "1606i 151 203 273 278 350 365 404 422 474 532 729 1008 1109 1159 1296 1344 2991", "structure_Å": "C1 0.00 0.00 1.24; N2 -0.68 -0.74 2.06; C3 -0.93 -2.07 1.77; H4 -1.66 -2.53 2.45; H5 0.28 -2.89 1.76; O6 1.24 -3.58 1.34; Ni(s) -1.44 -0.72 0.08; Ni(s) -0.10 1.46 0.13; Ni(s) 1.21 -0.65 -0.02; Ni(s) -0.20 -2.84 0.02; Ni(s) 1.12 -5.00 0.11; Ni(s) 2.40 -2.80 0.10"}}, "run_times": ["a search for a fragment's poses with the learned potential PET-MAD (69 atoms): 616 s on 16 vCPUs (Intel Xeon).", "a search for a step's saddles with the learned potential PET-MAD (70 atoms): 1,308 s on 16 vCPUs (AMD EPYC).", "rev-vdW-DF2 search for a saddle and its ends in our DFT code, with the learned potential PET-MAD choosing the steps (70 atoms): 4,286 s on 16 vCPUs (Intel Xeon).", "rev-vdW-DF2 relaxation of a slab in our DFT code (64 atoms): 78 s on 16 vCPUs (AMD EPYC).", "rev-vdW-DF2 single point on a slab in our DFT code, with a search for lower electronic states, 3 runs (64 to 70 atoms): 145 to 169 s each on 16 vCPUs (AMD EPYC, Intel Xeon).", "r²SCAN+rVV10 single point on a slab in our DFT code, with a search for lower electronic states, 2 runs (64 to 70 atoms): 550 to 1,402 s each on 16 vCPUs (Intel Xeon).", "optB88-vdW single point on a slab in our DFT code, with a search for lower electronic states, 2 runs (64 to 70 atoms): 158 to 216 s each on 16 vCPUs (AMD EPYC, Intel Xeon).", "RPBE single point on a slab in our DFT code, with a search for lower electronic states, 2 runs (64 to 70 atoms): 140 to 316 s each on 16 vCPUs (AMD EPYC, Intel Xeon).", "searches for saddles and their ends with a learned potential, and not DFT (70 atoms): 13 s on one shared H100.", "rev-vdW-DF2 force constants of an adsorbate by finite differences in our DFT code (70 atoms): 638 s on 16 vCPUs (AMD EPYC)."]}